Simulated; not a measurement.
{"formula": "LiTlS", "space_group": "P4/nmm", "property": "spin–orbit splittings at the band edges", "method": {"name": "r²SCAN with spin–orbit coupling", "program": "dft", "known_error": "In our tests on 11 semiconductors with no atom heavier than tellurium, r²SCAN's split-off energies were typically 5% under the measured ones (in Carrier and Wei, arXiv:cond-mat/0403409), while its gaps are usually too narrow, and its spin splittings have had only one test against measurement (Sakano et al., arXiv:1205.3005)."}, "notes": ["The bands, and so the gap, were made self-consistent with spin–orbit coupling, with no atom moved.", "The crystal has an inversion, which with time reversal keeps every level twofold, so no band's spins are split.", "Coordinates of k are in the reciprocal axes of the conventional cell.", "The remaining notes are on the crystal's structure and ground state.", "The gap in r²SCAN+rVV10 is typically 20 to 30% too narrow, by our tests.", "With spin–orbit coupling a gap in r²SCAN+rVV10 is usually too narrow, so it needn't be nearer the real one than the gap without."], "values": {"r²SCAN_gap_without_the_coupling_eV": 1.25, "r²SCAN_gap_with_the_coupling_eV": 1.1, "valence_top_at": "Γ", "conduction_bottom_at": "near k = (0.37, 0.37, 0.5)", "valence_spin_splitting_meV": 0, "valence_spin_splitting_coefficient_α_eV_Å": 0, "conduction_spin_splitting_meV": 0, "conduction_spin_splitting_coefficient_α_eV_Å": 0}, "structure": {"origin_choice": 2, "cell": {"a": 3.919, "c": 8.35}, "sites": [["Li", "2a", 0.75, 0.25, 0], ["Tl", "2c", 0.25, 0.25, 0.3427], ["S", "2c", 0.25, 0.25, 0.8288]], "relaxed_in": "r²SCAN+rVV10", "starting_structure": "a calculated one, made by putting other elements into a structure from the Materials Project or the Crystallography Open Database and relaxing it with the learned potential PET-OMat"}, "ground_state": {"method": "r²SCAN+rVV10", "program": "dft", "energy_above_hull_meV_per_atom": 34, "magnetic_order": "none"}, "notes_on_the_results": {"notes": ["Without the coupling, neither edge is a threefold level that lies clear of the other bands, so no split-off energy is given."]}, "run_times": {"this_property": ["r²SCAN single point, 2 runs (6 atoms): 5 s (64 k-points) and 7 s (294 k-points) on 4 vCPUs (Intel Xeon).", "r²SCAN single point with band energies, 3 runs (6 atoms, 64 k-points): from 5 s (bands at 20 k-points) to 8 s (bands at 64 k-points) on 4 vCPUs (Intel Xeon), summing to 19 s.", "r²SCAN+SOC single point with band energies (6 atoms, 64 k-points, with a search for the band edges over many further k-points): 8 s on 16 vCPUs (Intel Xeon).", "Together these used 4.2 vCPU-minutes."]}}